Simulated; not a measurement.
{"formula": "NaY3SiS7", "space_group": "P6_3", "property": "infrared spectrum", "method": {"name": "r²SCAN, from the harmonic vibrations at Γ and the Born charges", "program": "dft", "known_error": "In our tests of r²SCAN on 200 measured infrared and Raman lines of 41 crystals, half of the frequencies were within 1.6% and nine in ten within 7%, soft ones worst, but no intensity was compared with a measurement."}, "notes": ["By symmetry, the optical modes are 12E2, seen in Raman spectra alone; 11A + 11E1, seen in both Raman and infrared spectra; and 12B, seen in neither.", "Only a few kinds of bond are examined in naming a mode's motion, so it may also stretch others.", "The lines are at their harmonic, transverse frequencies. Stability away from Γ wasn't calculated. Intensities are areas, averaged over directions and for a mole of the formula as it's written. A relative one has the largest as 100, and is null where symmetry forbids the line. Brackets give the direction of the field that is absorbed. Only the main shares of the kinetic energy are given.", "The remaining notes are on the crystal's structure and ground state.", "The gap in r²SCAN is typically 20 to 30% too narrow, by our tests."], "caution": "Some of these results are doubtful; see the notes after them.", "values": {"infrared_active_lines": 22, "strongest_line_cm-1": 256, "its_intensity_km_per_mol": 941, "total_intensity_km_per_mol": 5952, "highest_polar_longitudinal_frequency_cm-1": 567, "lines": [{"frequency_cm-1": 60, "symmetry": "A (∥ c)", "relative_intensity": 2, "raman_active": true, "kinetic_energy": "Y 75%, S 24%"}, {"frequency_cm-1": 99, "symmetry": "E2", "relative_intensity": null, "raman_active": true, "kinetic_energy": "Y 85%"}, {"frequency_cm-1": 100, "symmetry": "E1 (⊥ c)", "relative_intensity": 2, "raman_active": true, "kinetic_energy": "Y 93%"}, {"frequency_cm-1": 101, "symmetry": "B", "relative_intensity": null, "raman_active": false, "kinetic_energy": "Y 85%"}, {"frequency_cm-1": 108, "symmetry": "B", "relative_intensity": null, "raman_active": false, "kinetic_energy": "Y 77%, S 17%"}, {"frequency_cm-1": 108, "symmetry": "E2", "relative_intensity": null, "raman_active": true, "kinetic_energy": "Y 77%, S 19%"}, {"frequency_cm-1": 126, "symmetry": "A (∥ c)", "relative_intensity": 37, "raman_active": true, "kinetic_energy": "S 58%, Na 22%, Y 18%", "motion": "stretches Y–S"}, {"frequency_cm-1": 126, "symmetry": "E1 (⊥ c)", "relative_intensity": 9, "raman_active": true, "kinetic_energy": "Y 76%, S 16%"}, {"frequency_cm-1": 128, "symmetry": "E2", "relative_intensity": null, "raman_active": true, "kinetic_energy": "Y 81%"}, {"frequency_cm-1": 147, "symmetry": "E1 (⊥ c)", "relative_intensity": 26, "raman_active": true, "kinetic_energy": "S 58%, Si 18%, Y 17%"}, {"frequency_cm-1": 157, "symmetry": "B", "relative_intensity": null, "raman_active": false, "kinetic_energy": "Y 79%, S 17%"}, {"frequency_cm-1": 160, "symmetry": "A (∥ c)", "relative_intensity": 45, "raman_active": true, "kinetic_energy": "Y 48%, S 43%"}, {"frequency_cm-1": 160, "symmetry": "E2", "relative_intensity": null, "raman_active": true, "kinetic_energy": "S 46%, Y 33%, Si 21%"}, {"frequency_cm-1": 171, "symmetry": "E1 (⊥ c)", "relative_intensity": 57, "raman_active": true, "kinetic_energy": "S 74%, Y 19%", "motion": "stretches Y–S"}, {"frequency_cm-1": 184, "symmetry": "B", "relative_intensity": null, "raman_active": false, "kinetic_energy": "S 62%, Y 31%"}, {"frequency_cm-1": 185, "symmetry": "E2", "relative_intensity": null, "raman_active": true, "kinetic_energy": "S 86%", "motion": "turns SiS₄ groups"}, {"frequency_cm-1": 189, "symmetry": "A (∥ c)", "relative_intensity": 9, "raman_active": true, "kinetic_energy": "Y 75%, S 21%"}, {"frequency_cm-1": 197, "symmetry": "E1 (⊥ c)", "relative_intensity": 51, "raman_active": true, "kinetic_energy": "S 66%, Y 26%", "motion": "stretches Y–S"}, {"frequency_cm-1": 201, "symmetry": "E2", "relative_intensity": null, "raman_active": true, "kinetic_energy": "S 72%, Na 21%"}, {"frequency_cm-1": 202, "symmetry": "A (∥ c)", "relative_intensity": 0, "raman_active": true, "kinetic_energy": "S 76%, Y 17%", "motion": "stretches Y–S"}, {"frequency_cm-1": 208, "symmetry": "B", "relative_intensity": null, "raman_active": false, "kinetic_energy": "S 85%", "motion": "stretches Y–S"}, {"frequency_cm-1": 210, "symmetry": "E1 (⊥ c)", "relative_intensity": 2, "raman_active": true, "kinetic_energy": "S 92%", "motion": "stretches Y–S"}, {"frequency_cm-1": 211, "symmetry": "B", "relative_intensity": null, "raman_active": false, "kinetic_energy": "S 67%, Na 20%"}, {"frequency_cm-1": 213, "symmetry": "E2", "relative_intensity": null, "raman_active": true, "kinetic_energy": "S 87%"}, {"frequency_cm-1": 225, "symmetry": "E1 (⊥ c)", "relative_intensity": 37, "raman_active": true, "kinetic_energy": "S 95%", "motion": "stretches Y–S"}, {"frequency_cm-1": 231, "symmetry": "A (∥ c)", "relative_intensity": 20, "raman_active": true, "kinetic_energy": "S 65%, Na 30%"}, {"frequency_cm-1": 233, "symmetry": "E2", "relative_intensity": null, "raman_active": true, "kinetic_energy": "S 89%", "motion": "bends SiS₄ groups"}, {"frequency_cm-1": 241, "symmetry": "A (∥ c)", "relative_intensity": 25, "raman_active": true, "kinetic_energy": "S 64%, Na 33%"}, {"frequency_cm-1": 247, "symmetry": "B", "relative_intensity": null, "raman_active": false, "kinetic_energy": "S 96%", "motion": "stretches Y–S"}, {"frequency_cm-1": 256, "symmetry": "E1 (⊥ c)", "relative_intensity": 100, "raman_active": true, "kinetic_energy": "S 79%", "motion": "stretches Y–S"}, {"frequency_cm-1": 257, "symmetry": "E2", "relative_intensity": null, "raman_active": true, "kinetic_energy": "S 85%", "motion": "stretches Y–S"}, {"frequency_cm-1": 264, "symmetry": "A (∥ c)", "relative_intensity": 2, "raman_active": true, "kinetic_energy": "S 88%"}, {"frequency_cm-1": 271, "symmetry": "B", "relative_intensity": null, "raman_active": false, "kinetic_energy": "S 95%", "motion": "stretches Y–S"}, {"frequency_cm-1": 280, "symmetry": "E2", "relative_intensity": null, "raman_active": true, "kinetic_energy": "S 60%, Na 39%"}, {"frequency_cm-1": 291, "symmetry": "E1 (⊥ c)", "relative_intensity": 24, "raman_active": true, "kinetic_energy": "S 70%, Na 28%"}, {"frequency_cm-1": 302, "symmetry": "A (∥ c)", "relative_intensity": 21, "raman_active": true, "kinetic_energy": "S 83%", "motion": "bends SiS₄ groups"}, {"frequency_cm-1": 304, "symmetry": "E2", "relative_intensity": null, "raman_active": true, "kinetic_energy": "S 89%", "motion": "stretches Y–S"}, {"frequency_cm-1": 307, "symmetry": "B", "relative_intensity": null, "raman_active": false, "kinetic_energy": "S 82%", "motion": "bends SiS₄ groups"}, {"frequency_cm-1": 323, "symmetry": "B", "relative_intensity": null, "raman_active": false, "kinetic_energy": "Na 66%, S 31%"}, {"frequency_cm-1": 324, "symmetry": "E1 (⊥ c)", "relative_intensity": 1, "raman_active": true, "kinetic_energy": "S 64%, Na 31%"}, {"frequency_cm-1": 395, "symmetry": "B", "relative_intensity": null, "raman_active": false, "kinetic_energy": "S 99%", "motion": "stretches Si–S symmetrically"}, {"frequency_cm-1": 396, "symmetry": "A (∥ c)", "relative_intensity": 1, "raman_active": true, "kinetic_energy": "S 100%", "motion": "stretches Si–S symmetrically"}, {"frequency_cm-1": 497, "symmetry": "E1 (⊥ c)", "relative_intensity": 97, "raman_active": true, "kinetic_energy": "Si 60%, S 40%", "motion": "stretches Si–S antisymmetrically"}, {"frequency_cm-1": 516, "symmetry": "E2", "relative_intensity": null, "raman_active": true, "kinetic_energy": "Si 60%, S 40%", "motion": "stretches Si–S antisymmetrically"}, {"frequency_cm-1": 546, "symmetry": "A (∥ c)", "relative_intensity": 63, "raman_active": true, "kinetic_energy": "Si 61%, S 39%", "motion": "stretches Si–S antisymmetrically"}, {"frequency_cm-1": 551, "symmetry": "B", "relative_intensity": null, "raman_active": false, "kinetic_energy": "Si 63%, S 37%", "motion": "stretches Si–S antisymmetrically"}]}, "structure": {"cell": {"a": 9.945, "c": 5.742}, "sites": [["Na", "2a", 0, 0, 0], ["Y", "6c", 0.1315, 0.3623, 0.2849], ["Si", "2b", "1/3", "2/3", 0.8727], ["S", "2b", "1/3", "2/3", 0.5055], ["S", "6c", 0.0971, 0.2612, 0.7472], ["S", "6c", 0.1087, 0.5853, 0.0223]], "relaxed_in": "r²SCAN", "starting_structure": "a measured one from the Crystallography Open Database"}, "ground_state": {"method": "r²SCAN", "program": "dft", "energy_above_hull_meV_per_atom": 60, "magnetic_order": "none"}, "notes_on_the_results": {"notes": ["The second strongest line, at 497 cm⁻¹, is 97% as strong as the strongest, so a small error could make them change places.", "The Born charges, as means over directions and each element's atoms, are 0.90 for Na, 3.95 for Y, 2.93 for Si and −2.24 for S. A line's dipole needn't follow from the mean Born charges, since their principal values run from −3.08 to −1.60 for S."]}, "run_times": {"this_property": ["r²SCAN DFPT Γ-point phonons, permittivity and Born charges with their ground state (24 atoms, 45 k-points, further k-points of its own for the field's response): 90 s on 16 vCPUs (AMD EPYC)."]}}